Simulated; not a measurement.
{"formula": "CdS", "space_group": "P4_2/mnm", "property": "Bader charges", "method": {"name": "r²SCAN+rVV10, with Bader's analysis of the density", "program": "our DFT code", "known_error": "In our tests on over 100 crystals, our DFT code's and VASP's mean charges of an element differed by 0.01 e in the median, and by about 0.3 e at most, in perchlorates, where our DFT code's match a calculation with all the electrons."}, "notes": ["A Bader charge is not an oxidation state: in a salt it's usually smaller, and in an alloy it also counts how the atoms share the space.", "Our own script averages the atoms' charges, and gives any maximum of the density on a bond between two like atoms of a non-metal or metalloid to those atoms.", "The remaining notes are on the crystal's structure and ground state.", "The gap in r²SCAN+rVV10 is typically 20 to 30% too narrow, by our tests."], "caution": "The crystal's structure or ground state is in some doubt; see the notes after the results.", "values": {"mean_charges_e": {"Cd": 0.95, "S": -0.95}, "mean_basin_volumes_Å3": {"Cd": 21.2, "S": 31.4}}, "structure": {"cell": {"a": 7.077, "c": 4.196}, "sites": [["Cd", "4f", 0.1783, 0.1783, 0], ["S", "4g", 0.1852, 0.8148, 0]], "relaxed_in": "r²SCAN+rVV10", "starting_structure": "a calculated one from the Alexandria database"}, "ground_state": {"method": "r²SCAN+rVV10", "program": "our DFT code", "energy_above_hull_meV_per_atom": 47, "magnetic_order": "none"}, "notes_on_the_results": {"notes": ["The remaining notes are on the crystal's structure and ground state.", "The crystal lies 47 meV per atom above another structure of this formula, a measured one (COD 1011054) in space group P6_3mc."]}, "run_times": {"this_property": ["Our DFT code, r²SCAN+rVV10 single point with Bader charges (8 atoms, 180 k-points): 15 s on 4 vCPUs (AMD EPYC)."]}}